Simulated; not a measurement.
{"formula": "Ba3MgNb2O9", "space_group": "P-3m1", "property": "point defect", "of": {"defect": "La on Ba's site", "site": ["Ba", "1a", 0, 0, 0]}, "method": {"name": "DD-RSH-CAM supercell at one k-point, with the atoms held where r²SCAN left them after a search in PBEsol, and corrected for its size", "program": "VASP 6.6.1, with our DFT code for the band gap and the permittivities, and pydefect 0.10.1 for the correction", "known_error": "Seventeen donors' levels were 0.19 eV from measured ones on average, but the six deeper than 0.1 eV were 0.4 off and the worst 1.7."}, "notes": ["Charges from +1 to −1 were calculated, in a supercell of 90 atoms whose images lie 10.0 Å apart. There, at one mean-value k-point, away from Γ, VASP relaxed nine defect structures with PBEsol, and then, with r²SCAN, the best at each charge that the defect held. A relaxation stops, often at its first step in the second functional, once it is predicted to gain under 4 meV more in the first or 8 meV in the second, and that gain is counted. One that runs out of steps may have up to 50 meV left. The size correction (after Kumagai and Oba) uses a static permittivity of 27 to 45 by axis. Of two sites it is on the one that is lowest at a charge of +1, by 0.05 eV in PBEsol. Its other charges were started only there, and on another site its levels may differ.", "VASP then ran DD-RSH-CAM on three of the defect's structures and on the perfect cell, with the atoms held. Those are the states that were stable in r²SCAN or might become so, and the hybrid hasn't tested any other charge. The valence-band top is the perfect cell's highest level, moved by r²SCAN's step from its k-point to the true top, and the gap of 5.4 eV is DD-RSH-CAM's by our DFT code. DD-RSH-CAM's share of exact exchange falls from 100% at short range to 22% at long range, which is the inverse of the crystal's electronic permittivity, and is half way between at 0.3 Å. Where a band edge is made of d levels whose shell isn't full, DD-RSH-CAM's gap can be far too wide: by 1 to 3 eV in the monoxides from MnO to NiO (Liu et al., 2020, J. Phys.: Condens. Matter 32, 015502). In our tests it is 0.7 eV too wide in TiO₂, whose shell is empty, and in LiCoO₂, whose cobalt has no moment, it is 6.5 eV where HSE06 gives 4.2.", "Only the nearest neighbours are listed, so longer bonds may be left out.", "The remaining notes are on the crystal's structure and ground state.", "In a wide-gap oxide of Ti, V, Nb, Ta, Mo or W, the gap in r²SCAN is typically 0 to 15% below the measured edge of absorption, by our tests."], "caution": "Some of these results are doubtful; see the notes after them.", "values": {"host_band_gap_eV": 5.38, "stable_charges": [1, 0], "further_charges_may_be_stable": true, "transition_levels": [{"charges": "+1/0", "above_valence_band_eV": 4.84, "below_conduction_band_eV": 0.54}]}, "structure": {"cell": {"a": 5.785, "c": 7.1}, "sites": [["Ba", "1a", 0, 0, 0], ["Ba", "2d", "1/3", "2/3", 0.3331], ["Mg", "1b", 0, 0, 0.5], ["Nb", "2d", "1/3", "2/3", 0.8212], ["O", "3e", 0.5, 0, 0], ["O", "6i", 0.1718, 0.8282, 0.6745]], "relaxed_in": "r²SCAN", "starting_structure": "a measured one from the Crystallography Open Database"}, "ground_state": {"method": "r²SCAN", "program": "our DFT code", "energy_above_hull_meV_per_atom": 0, "magnetic_order": "none"}, "notes_on_the_results": {"notes": ["As the Fermi level rises through the gap, the defect's charge goes from +1 to 0. (+1/0) lies 4.84 eV above the valence-band top and 0.54 eV below the conduction-band bottom. No negative state was found to be stable in the gap (but no starting structure put a second electron into the first one's distortion).", "Counting from the valence-band top, the study from r²SCAN's energies, in HSE06's gap of 4.3 eV, has (+1/0) at 3.94 eV. That puts (+1/0) 0.34 eV below HSE06's conduction-band bottom. That study's energy at a charge of 0 isn't plain r²SCAN's, whose self-interaction tends to spread a carrier. The trapped electron's energy is taken from its orbital, as calculated in the same structure without that carrier. Not all of that study's levels are settled.", "At a charge of +1, it has 12 O at 2.70 to 2.89 Å, where Ba had 12 O at 2.89 Å. At a charge of 0, with one unpaired electron and 55% of the atoms' spin on one Nb, it has 12 O at 2.69 to 2.92 Å, where Ba had 12 O at 2.89 Å.", "With self-interaction taken out, the study in r²SCAN traps an electron 0.34 eV from the conduction-band bottom, at a charge of 0. Methods can differ by half an eV or more on such a carrier, even on one structure.", "Where La has a partly filled d or f shell, its levels are less sure, since its structures and spins are r²SCAN's, and a hybrid too can misplace such a shell. At a charge of −1 the extra electrons spread widely from each of the search's usual starting structures that settled in PBEsol, whose conduction band lies too low. So four distorted starting structures were relaxed again at a k-point where that band lies 0.11 eV higher. None gave a settled structure with those electrons localised in the gap. A DX centre isn't ruled out."]}, "run_times": {"this_property": ["Our DFT code, r²SCAN DFPT permittivity and Born charges with their ground state (15 atoms, 4×4×4 k-mesh, further k-points of its own for the field's response): 16 s on 16 vCPUs (AMD EPYC).", "Our DFT code, RPA@r²SCAN dielectric matrix at one q-point with its ground state (15 atoms, 9 k-points, 859 empty bands, 150 eV screening cutoff): 18 s on 16 vCPUs (AMD EPYC).", "Our DFT code, DD-RSH-CAM single point (15 atoms, 36 k-points): 30 s on 16 vCPUs (AMD EPYC).", "Our DFT code, DD-RSH-CAM's screened stand-in single point with band energies (15 atoms, 36 k-points, bands at 2 k-points): 38 s on 16 vCPUs (AMD EPYC).", "Our DFT code, r²SCAN single point (15 atoms, 4×4×4 k-mesh): 8 s on 4 vCPUs (AMD EPYC).", "Our DFT code, HSE06 single point with band energies (15 atoms, 36 k-points, bands at 2 k-points): 39 s on 16 vCPUs (AMD EPYC).", "Our DFT code, r²SCAN single point with band energies (15 atoms, 100 k-points, bands at 4 k-points): 9 s on 4 vCPUs (AMD EPYC).", "Our DFT code, r²SCAN DFPT Γ-point phonons, permittivity and Born charges with their ground state (15 atoms, 4×4×4 k-mesh, further k-points of its own for the field's response): 44 s on 16 vCPUs (Intel Xeon).", "pydefect, finite-size charge corrections, 13 runs: 2 to 3 s each on 4 vCPUs, summing to 34 s.", "Its runs, timed or not, include those on the perfect crystal, and the semilocal search for the defect's structures."]}}